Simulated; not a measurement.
{"formula": "MgNiGe2O6", "space_group": "C2/c", "property": "magnetic ground state among collinear orders", "method": {"name": "r²SCAN+U (U = 2.4 eV on Ni)", "program": "dft", "known_error": "On oxides and halides with a U in our tests, it told rightly whether a magnet has a net moment or is an antiferromagnet in 158 of 184, missed measured ordered moments by 0.3 μB on average, and gave an order to 10 of 11 that really have none. Its competing phases and elements may have used any of our builds. Put on one zero, their energies agreed within 0.13 meV per atom in nine of ten, but about one magnetic run in fifty ended in another state."}, "notes": ["The moments are spins alone, and a site's is that within a sphere whose radius is about 0.4 of its atom's shortest bond.", "A label such as O1 counts that element's sites, in the structure's order.", "In our tests on oxides of divalent Mn or Ni, the gap in r²SCAN with a U was mostly too narrow, by up to 1.8 eV."], "caution": "Some of these results are doubtful; see the notes after them.", "structure": {"cell": {"a": 10.534, "b": 8.825, "c": 5.483, "beta": 113.36}, "sites": [["Mg", "4e", 0, 0.2416, 0.25], ["Ni", "4e", 0, 0.5916, 0.25], ["Ge", "8f", 0.2097, 0.0929, 0.7064], ["O", "8f", 0.1104, 0.4078, 0.1581], ["O", "8f", 0.1179, 0.2585, 0.6551], ["O", "8f", 0.1458, 0.0468, 0.3595]], "relaxed_in": "r²SCAN+U (U = 2.4 eV on Ni)", "starting_structure": "a calculated one from the Alexandria database"}, "values": {"magnetic_order": "antiferromagnetic", "kind_of_order_is_decided_in_this_method": true, "net_moment_μB_per_formula_unit": 0.0, "site_moments_μB": {"Ni": [1.71, -1.71], "O1": [0.06, -0.06]}, "list_of_orders": [{"order": "the ground state's order (spins opposed in none of the Ni–Ni pairs at 3.18 Å and all at 5.62 Å)", "energy_meV_per_magnetic_atom": -1.5}, {"order": "spins opposed in none of the Ni–Ni pairs at 3.18 Å and half at 5.62 Å", "energy_meV_per_magnetic_atom": -0.8}, {"order": "spins opposed in half of the Ni–Ni pairs at 3.18 Å and half at 5.62 Å", "energy_meV_per_magnetic_atom": -0.6}, {"order": "spins opposed in half of the Ni–Ni pairs at 3.18 Å and all at 5.62 Å", "energy_meV_per_magnetic_atom": -0.4}, {"order": "parallel spins", "energy_meV_per_magnetic_atom": 0}, {"order": "spins opposed in all of the Ni–Ni pairs at 3.18 Å and none at 5.62 Å", "energy_meV_per_magnetic_atom": 0.3}]}, "ground_state": {"method": "r²SCAN+U", "program": "dft", "energy_above_hull_meV_per_atom": 54}, "notes_on_the_results": {"notes": ["By their coarse meshes of k-points, the list's energies can be several meV off.", "Another structure of this formula, one from the Materials Project in space group C2/c too but with its atoms arranged differently, lies 41 meV per atom below the crystal.", "Spins are parallel out to 5.48 Å, and opposed in all of the Ni–Ni pairs at 5.62 Å and in all at 6.87 Å. The spins form alternating (100) layers, 4.8 Å apart.", "This is the lowest state found from 11 collinear starts. The list's distances and energies, per Ni, are from rougher runs with fewer k-points, on the structure relaxed from parallel spins. With the full k-points, and relaxed only where that promised a gain, this state lies 1.5 meV per Ni below parallel spins. Relaxing this order promised next to no gain, so its structure is the one to which the parallel start relaxed. The list leaves out further states, from +0.2 up."]}}